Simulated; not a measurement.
{"formula": "C5H3AgN6", "space_group": "P2_1/c", "property": "refractive index and optical absorption", "method": {"name": "r²SCAN+rVV10 by independent particles, moved to HSE06's gap, without excitons, local fields, phonons or spin–orbit coupling", "program": "dft", "known_error": "In our tests on 54 crystals with direct gaps over 1.2 eV, it missed the refractive index measured below the gap by 3% on average, while Abbe numbers were about a quarter too high, and absorption near the edge was often only half the measured."}, "notes": ["Local fields would lower the index and the absorption most for light polarised perpendicular to its layers. In our tests on four layered semiconductors, that index less the one within the layers was 0.2 to 0.6 too high, so a large birefringence may be half the real one, and a small one many times too small or of the wrong sign.", "The onsets share the error of HSE06's gap. In our tests on 80 compounds of Cu or Ag, HSE06 missed the measured gap by 0.35 eV on average, and was usually too narrow.", "Coordinates of k are in the reciprocal axes of the conventional cell.", "The remaining notes are on the crystal's structure and ground state.", "The gap in r²SCAN+rVV10 is typically 20 to 30% too narrow, by our tests."], "values": {"refractive_index_at_long_wavelengths": 1.98, "electronic_permittivity": 3.93, "refractive_index_at_589_nm": 2.08, "refractive_index_at_589_nm_by_polarisation": {"at 9° from a": 1.71, "along b": 2.17, "nearly perpendicular to the ab plane": 2.32}, "birefringence_at_long_wavelengths": 0.491, "birefringence_at_589_nm": 0.604, "abbe_number": 10, "onset_of_direct_absorption_at_1_per_μm_eV": 3.03, "onset_above_band_gap_eV": 0.47, "onset_of_direct_absorption_at_10_per_μm_eV": 3.06, "direct_absorption_at_589_nm_per_μm": 0, "efficiency_of_an_ideal_solar_cell_0.5_μm_thick_by_direct_absorption_percent": 3.4}, "structure": {"cell": {"a": 3.396, "b": 12.534, "c": 14.374, "beta": 90.5}, "sites": [["Ag", "4e", 0.2311, 0.2, 0.2829], ["C", "4e", 0.0883, 0.671, 0.534], ["C", "4e", 0.085, 0.6494, 0.4392], ["C", "4e", 0.1269, 0.1595, 0.4957], ["C", "4e", 0.1374, 0.1821, 0.5907], ["C", "4e", 0.2753, 0.1028, 0.6569], ["N", "4e", 0.0276, 0.2222, 0.1234], ["N", "4e", 0.016, 0.2327, 0.4338], ["N", "4e", 0.3544, 0.1237, 0.7466], ["N", "4e", 0.3507, 0.0012, 0.6362], ["N", "4e", 0.4795, 0.0324, 0.783], ["N", "4e", 0.4754, 0.5406, 0.2163], ["H", "4e", 0.1792, 0.6119, 0.5851], ["H", "4e", 0.1783, 0.5726, 0.4119], ["H", "4e", 0.2163, 0.0822, 0.4697]], "relaxed_in": "r²SCAN+rVV10", "starting_structure": "a measured one from the Crystallography Open Database"}, "ground_state": {"method": "r²SCAN+rVV10", "program": "dft", "energy_above_hull_meV_per_atom": 315, "magnetic_order": "none"}, "notes_on_the_results": {"notes": ["Every transition is moved up by 1.14 eV, which makes the least direct gap 3.03 eV, as in HSE06. The band gap in HSE06 is 2.56 eV, and without phonons nothing is absorbed between the two.", "The transition across r²SCAN+rVV10's least direct gap, at a point near k = (0.31, 0.06, 0), is weak: its Kane energy 2|p|²/m is 0.03 eV, as a mean over polarisations. That is summed over the 2 transitions within about 0.03 eV of the lowest. The first transition at that point whose mean Kane energy is 1 eV or more lies 1.80 eV higher. But absorption is strong just above that gap, so the transition across the least direct gap doesn't describe the edge.", "The polarisations' onsets lie close together: their spread, from where one reaches 1 per μm to where all do, is 0.03 eV.", "Up to 10 eV, the mean ε₂, smoothed by 0.1 eV, has 7 peaks, of which the lowest in energy and the most prominent are 2.5 at 3.2 eV, 5.2 at 4.8 eV, 4.3 at 7.3 eV and 2.8 at 8.1 eV.", "Sunlight (AM1.5G) offers 5.5 mA/cm² above the band gap of 2.56 eV, of which a film 500 nm thick on a mirror, with no reflection at its front, absorbs 1.7 by direct transitions. With only the radiative loss of a perfect absorber with that gap, a film's efficiency would be 3.4%. With so indirect a gap a real film also absorbs with a phonon's help, as silicon does, and could be far more efficient."]}, "run_times": {"this_property": ["HSE06 single point with band energies (60 atoms, 20 k-points, bands at 5 k-points): 99 s on 32 vCPUs (Intel Xeon).", "r²SCAN+rVV10 single point with independent-particle optics (60 atoms, 28 k-points, 14-point k-mesh for the optics, 291 bands, k·p interpolation between the k-points): 2.9 min on 16 vCPUs (Intel Xeon).", "r²SCAN+rVV10 single point with independent-particle optics (60 atoms, 28 k-points, 1 k-point for the optics, 78 empty bands): 39 s on 16 vCPUs (Intel Xeon).", "Together these used 1.8 vCPU-hours."]}}